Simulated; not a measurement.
{"formula": "ZnSnSb0.208P1.792", "space_group": "I-42d", "property": "random alloy", "of": {"alloy": "ZnSn(Sb1-xPx)2", "x": 0.896}, "method": {"name": "r²SCAN+rVV10 on a special quasirandom cell of 96 atoms, at 0 K and without the entropy of mixing; the gap is HSE06's without spin–orbit coupling, self-consistent on one k-point, plus what a dense mesh adds in the end members, and with degenerate band edges averaged", "program": "The DFT code, and icet 4.0 for the arrangement", "known_error": "In our tests on 14 alloys of tetrahedral semiconductors, the gap (with spin–orbit coupling, where that was calculated) was on average 0.2 eV narrower than the measured one (mostly at low temperature); and outside the nitrides the bowing was on average 0.1 eV off, and usually too small."}, "notes": ["A point with no name holds a band edge of an end member, and in the alloy may lie on a valley's slope.", "The distances are means over each shared site's 4 nearest atoms.", "Coordinates of k are in the reciprocal axes of the conventional cell."], "structure": {"cell": {"a": 5.697, "c": 11.415}, "sites": [["Zn", "4a", 0, 0, 0], ["Sn", "4b", 0, 0, 0.5], [{"Sb": 0.104, "P": 0.896}, "8d", 0.2269, 0.25, 0.125]], "relaxed_in": "r²SCAN+rVV10", "starting_structure": "one between the relaxed ZnSnSb2 and ZnSnP2, both begun in the structure of ZnSnSb2, which is a calculated one from the Materials Project"}, "values": {"band_gap_eV": 1.45, "band_gap_with_spin_orbit_eV": 1.39, "gap_type": "direct", "valence_top_at": "Γ", "conduction_bottom_at": "Γ", "gaps_to_the_conduction_edge_at_other_points_eV": {"zone-boundary point k = (0.5, 0.5, 0)": 1.68, "zone-boundary point k = (0, 0, 1)": 1.84, "near k = (0, 0, 0.69)": 1.86}, "bowing_at_this_x_eV": 1.76, "bowing_with_spin_orbit_eV": 1.96, "end_members_gaps_in_this_structure_eV": {"ZnSnSb2": 0.58, "ZnSnP2": 1.73}, "mixing_energy_meV_per_atom": 17.0, "interaction_parameter_eV_per_shared_site": 0.365, "formation_energy_eV_per_atom": -0.23, "density_g_per_cm3": 4.75, "volume_Å3_per_atom": 23.15, "volume_above_vegards_law_percent": -0.1, "mean_nearest_neighbour_distances_Å": {"Zn–Sb": 2.59, "Zn–P": 2.38, "Sn–Sb": 2.74, "Sn–P": 2.53}}, "ground_state": {"method": "r²SCAN+rVV10", "program": "dft", "energy_above_hull_meV_per_atom": 17}, "notes_on_the_results": {"notes": ["The gap with spin–orbit coupling is HSE06's, less the 0.06 eV that the coupling takes from r²SCAN+rVV10's gap in this cell.", "The structure is the supercell's average, in ZnSnSb2's symmetry, and the atoms lie up to 0.31 Å from its sites. A learned potential took the relaxation's first steps, and DFT finished it.", "The formation energy is relative to hcp Zn, grey Sn, black P (measured enthalpies usually start from red P or else from white P, which lies higher) and rhombohedral Sb."]}, "run_times": {"this_property": ["r²SCAN+rVV10 single point, 6 runs (8 atoms): from 6 s (75 k-points, light settings) to 13 s (6×6×6 k-mesh) on 4 vCPUs (AMD EPYC), summing to 54 s.", "r²SCAN+rVV10 relaxation (8 atoms, 75 k-points, 5 steps): 12 s on 4 vCPUs (AMD EPYC).", "r²SCAN+rVV10 single point with band energies, 4 runs (8 atoms, 5×5×5 k-mesh): from 10 s (bands at 10 k-points) to 19 s (bands at 61 k-points) on 4 vCPUs (AMD EPYC), summing to 50 s.", "r²SCAN+rVV10+SOC single point with band energies (8 atoms, 75 k-points, bands at 8 k-points): 11 s on 16 vCPUs (AMD EPYC).", "r²SCAN+rVV10+SOC single point with density of states (8 atoms, 75 k-points, 600-point k-mesh for the density of states): 2.5 min on 4 vCPUs (Intel Xeon 6975P-C).", "The learned potential PET-MAD, first guess at the structure, which DFT may not use (8 atoms): 8 s on 4 vCPUs (AMD EPYC).", "r²SCAN+rVV10 single point, 4 runs (8 atoms): from 10 s (75 k-points, spin-polarised) to 18 s (96 k-points) on 4 vCPUs (AMD EPYC), summing to 51 s.", "r²SCAN+rVV10 relaxation (8 atoms, 75 k-points, 5 steps): 12 s on 4 vCPUs (AMD EPYC).", "r²SCAN+rVV10 relaxation (96 atoms, 2×2×2 k-mesh, 5 steps): 1.7 min on 16 vCPUs (AMD EPYC).", "r²SCAN+rVV10 single point with band energies, 4 runs (8 atoms): from 5 s (75 k-points, bands at 16 k-points) to 11 s (12 k-points, bands at 4 k-points) on 4 vCPUs (AMD EPYC), summing to 36 s.", "r²SCAN+rVV10 single point with band energies (96 atoms, 1 k-point, bands at 5 k-points): 35 s on 16 vCPUs (AMD EPYC).", "The learned potential PET-MAD, relaxations of the shaken end members, with the choice of their supercell (96 atoms): 1.7 min on 4 vCPUs (AMD EPYC).", "HSE06 single point with band energies, 4 runs (8 atoms, bands at 4 k-points): from 14 s to 25 s (both of those: 12 k-points) on 16 vCPUs (AMD EPYC), summing to 80 s.", "icet and the learned potential PET-MAD, search for a special quasirandom structure, and its relaxation to start DFT from (96 atoms): 56 s on 4 vCPUs (AMD EPYC).", "r²SCAN+rVV10+SOC single point with band energies, 2 runs (8 atoms, 12 k-points, bands at 4 k-points): 18 to 32 s each on 4 vCPUs (AMD EPYC).", "r²SCAN+rVV10+SOC single point with band energies (96 atoms, 1 k-point, bands at 1 k-point): 73 s on 16 vCPUs (AMD EPYC).", "HSE06 single point with unfolded bands (96 atoms, 1 k-point, bands at 4 k-points): 52 min on 16 vCPUs (AMD EPYC).", "Together these used 16 vCPU-hours.", "Of these, the runs added for a random alloy's supercell (methods run: r²SCAN+rVV10, a learned potential, HSE06, r²SCAN+rVV10+SOC) used 16 vCPU-hours.", "A calculation may also rest on runs that weren't added for it.", "Its runs, timed or not, include those on its pure end members."]}}